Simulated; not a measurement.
{"formula": "MnAu4", "space_group": "C2/m", "property": "relaxed structure and formation energy", "method": {"name": "r²SCAN", "program": "dft", "known_error": "On magnetic metals in our tests, it missed measured formation enthalpies by 0.08 eV per atom and volumes by 2% on average. Its competing phases and elements may have used any of our builds. Put on one zero, their energies agreed within 0.13 meV per atom in nine of ten, but about one magnetic run in fifty ended in another state."}, "notes": ["A learned potential took the relaxation's first steps, and DFT finished it. No distortion of lower symmetry was looked for, except any that an order of spins or orbitals brings, so the crystal may be unstable against one.", "The values with spin–orbit coupling rest on a further run, with no atom moved and the spins started along c. All the others leave it out.", "The hull is built from a list of measured and predicted phases of these elements, in the same method. Most of those were relaxed by a learned potential and then loosely by DFT, which in a few left the potential's cell as it was.", "In our tests the cohesive energies of 22 transition metals missed by 0.4 eV per atom on average, and a compound carries its elements' errors in proportion.", "The states at the Fermi level are averaged over about 0.1 eV.", "A label such as Au1 counts that element's sites, in the structure's order.", "The formation energy is relative to antiferromagnetic δ-Mn (lower in r²SCAN than its usual form) and fcc Au.", "r²SCAN can give a metal moments that are too large, or that the real one lacks, and can choose the wrong order."], "structure": {"cell": {"a": 7.519, "b": 4.907, "c": 4.987, "beta": 109.83}, "sites": [["Mn", "2a", 0, 0, 0], ["Au", "4i", 0.1975, 0, 0.5989], ["Au", "4i", 0.3978, 0, 0.1935]], "relaxed_in": "r²SCAN", "before_relaxation": {"source": "a calculated one from the Alexandria database", "space_group": "C2/m", "cell": {"a": 7.628, "b": 4.92, "c": 5.013, "beta": 110.33}, "sites": [["Mn", "2a", 0, 0, 0], ["Au", "4i", 0.1966, 0, 0.5973], ["Au", "4i", 0.3974, 0, 0.1924]]}}, "values": {"formation_energy_eV_per_atom": -0.156, "energy_above_hull_meV_per_atom": 43, "cohesive_energy_eV_per_atom": 3.54, "band_gap_eV": 0.0, "states_at_fermi_level_per_eV_per_atom": 0.33, "unenhanced_sommerfeld_coefficient_mJ_per_K2_per_mol_of_atoms": 0.77, "density_g_per_cm3": 16.17, "volume_Å3_per_atom": 17.31, "magnetic_order": "ferromagnetic", "kind_of_order_is_decided_in_this_method": true, "net_moment_μB_per_formula_unit": 4.38, "formation_energy_with_spin_orbit_eV_per_atom": -0.162, "band_gap_with_spin_orbit_eV": 0.0, "states_at_fermi_level_with_spin_orbit_per_eV_per_atom": 0.33, "dimensions_of_bonding": 3, "is_polar": false, "nearest_neighbours_Å": {"Au–Au": 2.79, "Mn–Au": 2.81}, "neighbours": {"Mn": "10 Au at 2.81 to 2.87 Å", "Au1": "8 Au at 2.79 to 2.90 Å and 2 Mn at 2.85 and 2.87 Å", "Au2": "3 Mn (1 at 2.81 and 2 at 2.84 Å) and 7 Au at 2.83 to 2.92 Å"}, "lowest_mixture_of_other_formulas": [{"formula": "Mn9Au31", "space_group": "P4/m", "share_of_atoms": 0.889, "formation_energy_eV_per_atom": -0.211, "structure_is_from": "the Materials Project"}, {"formula": "Au", "share_of_atoms": 0.111}], "energy_above_that_mixture_meV_per_atom": 32}, "measured": ["Measured on Au4Mn (ordered tetragonal, I4/m): density 16.7 g/cm³.", "Measured on Au4Mn (tetragonal Ni4Mo-type, I4/m): saturation moment per atom 0.82 μB (4 K, SQUID magnetometry).", "Measured on MnAu4 (Ni4Mo type, I4/m): saturation moment per atom 0.83 μB (extrapolated to 0 K).", "Measured on Au4Mn (I4/m): saturation moment per atom 0.83 μB (macroscopic magnetization)."], "notes_on_the_results": {"notes": ["The crystal lies 43 meV per atom above another structure of this formula, one from the Materials Project in space group I4/m. That structure has a formation energy of −0.199 eV per atom and 17.0 Å³ per atom, and is listed with 5 atoms in its primitive cell. On its own mesh of k-points, that structure's gap is zero in r²SCAN. The Materials Project or the COD lists a sample in that space group."]}, "run_times": {"relaxation_and_ground_state": ["The learned potential PET-OMat, first guess at the structure, which DFT may not use (5 atoms): 8 s on 4 vCPUs (Intel Xeon).", "r²SCAN single point, 6 runs (5 atoms, spin-polarised): from 10 s (100 k-points) to 39 s (648 k-points, light settings) on 4 vCPUs (Intel Xeon), summing to 2.2 min.", "r²SCAN single point, 9 runs (spin-polarised): from 13 s (10 atoms, 288 k-points, light settings) to 47 s (20 atoms, 162 k-points, light settings) on 16 vCPUs (Intel Xeon), summing to 3.8 min.", "r²SCAN relaxation, 5 runs (spin-polarised): from 23 s (5 atoms, 432 k-points, 5 steps) to 33 s (10 atoms, 540 k-points, 4 steps) on 16 vCPUs (Intel Xeon), summing to 2.3 min.", "r²SCAN single point with band energies (5 atoms, 1,080 k-points, bands at 716 k-points, spin-polarised): 57 s on 16 vCPUs (Intel Xeon).", "r²SCAN single point with density of states (5 atoms, 231 k-points, 1,848-point k-mesh for the density of states, spin-polarised): 19 s on 16 vCPUs (Intel Xeon).", "r²SCAN+SOC single point with density of states (5 atoms, 231 k-points, 1,848-point k-mesh for the density of states): 57 s on 16 vCPUs (Intel Xeon).", "Together these used 2.4 vCPU-hours."]}}